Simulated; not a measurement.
{"formula": "Cs2TcI4Br2", "space_group": "C2/m", "property": "electric field gradients and quadrupole couplings", "method": {"name": "r²SCAN+rVV10", "program": "dft", "known_error": "In our tests on 74 crystals, none a known magnet or with a U, 83 quadrupole couplings lay typically 10% from the measured ones, but small ones can be far off, and in four salts with nearly degenerate d orbitals Fe's Mössbauer splittings were mostly 1.6 to 3 times too large."}, "notes": ["The gradients are for atoms at rest. Vzz is the tensor's principal value of largest size. A coupling is the size of eQVzz/h, for the isotope's tabulated quadrupole moment Q (Stone, IAEA, INDC(NDS)-0833, 2021).", "Spin–orbit coupling is left out, which can move the gradients at and beside I. In our tests it moved some heavy elements' by next to nothing, and Bi's in Bi₂Se₃ by over half.", "The gradients are those of the magnetic state, whose order, uneven filling of the orbitals or slight distortion can give a site a gradient or an asymmetry that the structure's symmetry forbids. Where it makes a site's atoms differ, the largest is given. An NQR line leaves out the hyperfine field of that order, which would split it.", "The remaining notes are on the crystal's structure and ground state.", "Without a U, the gap in r²SCAN+rVV10 of a compound with moments on an open d shell can be several times too narrow.", "r²SCAN+rVV10 can choose the wrong magnetic order, or give one to a crystal that really has none."], "structure": {"cell": {"a": 13.645, "b": 7.841, "c": 6.792, "beta": 105.46}, "sites": [["Cs", "4i", 0.356, 0, 0.2193], ["Tc", "2a", 0, 0, 0], ["I", "8j", 0.111, 0.2457, 0.2531], ["Br", "4i", 0.1275, 0, 0.7926]], "relaxed_in": "r²SCAN+rVV10", "starting_structure": "a calculated one from the Alexandria database"}, "values": {"sites": {"Cs": {"Vzz_1e21_V_per_m2": 1.38, "asymmetry": 0.22, "isotope": "133Cs", "quadrupole_coupling_size_MHz": 0.114, "highest_NQR_line_MHz": 0.024}, "Tc": {"Vzz_1e21_V_per_m2": -3.72, "asymmetry": 0.17, "isotope": "99Tc", "quadrupole_coupling_size_MHz": 11.6, "highest_NQR_line_MHz": 1.93}, "I": {"Vzz_1e21_V_per_m2": 50.4, "asymmetry": 0.1, "isotope": "127I", "quadrupole_coupling_size_MHz": 838, "highest_NQR_line_MHz": 251}, "Br": {"Vzz_1e21_V_per_m2": 31.5, "asymmetry": 0.09, "Vzz_axis": "towards a neighbouring Tc", "isotope": "79Br", "quadrupole_coupling_size_MHz": 235, "highest_NQR_line_MHz": 118}}}, "ground_state": {"method": "r²SCAN+rVV10", "program": "dft", "energy_above_hull_meV_per_atom": 39, "magnetic_order": "antiferromagnetic"}, "notes_on_the_results": {"notes": ["By Löwdin's projections, Br's p orbital along the axis of Vzz holds 1.61 electrons, and the two across it 1.86 each on average. These counts move charge from anions to cations, so they compare only between sites with like neighbours, and to about 0.03 electron. In our tests such counts followed large changes of a gradient, but not always those of about 10%."]}, "run_times": {"this_property": ["r²SCAN+rVV10 single point with electric field gradients (18 atoms, 72 k-points, spin-polarised): 2.0 min on 16 vCPUs (Intel Xeon).", "r²SCAN+rVV10 single point (18 atoms, 72 k-points, spin-polarised): 2.8 min on 16 vCPUs (Intel Xeon).", "Together these used 76 vCPU-minutes."]}}